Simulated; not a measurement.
{"material": "amorphous Al₆₆Si₂₀Zr₁₄ oxide", "family": "silicate glasses and oxynitrides", "design": {"base": "Al", "second": "Zr", "second_percent": 14, "third": "Si", "third_percent": 20, "fourth": null, "fourth_percent": 0, "nitrogen": 0}, "nominal_atomic_percent": {"Al": 24.72, "O": 62.55, "Si": 7.49, "Zr": 5.24}, "method": "One cell of this glass, which learned potentials quenched from the melt and DFT then relaxed. One cell's values scatter about the glass's. Springs kept the hot anions from pairing. So fast a quench leaves more disorder than a real glass has, and the composition may really crystallise or unmix. VASP then calculated the cells in r²SCAN+rVV10 at one k-point, without spin. A cell counts as relaxed if no force is over 0.15 eV/Å. A learned potential proposes how the ions follow a strain or a field, and directions in which it slides are pinned. That can leave one cell's modulus a fifth too high. The moduli are Voigt's averages, an upper bound. Neighbours are counted within 1.32 times the cation's usual distance to its three nearest anions, and their means are over the cations. The mean bond length averages each kind of bond's median. The formation energy is from the elements' crystals and molecules, whose runs had their own cutoff and k-meshes, with no correction. The electrons' responses are plain r²SCAN's. The spectrum is of independent electrons on a finer mesh, with the empty bands raised by HSE06's shift. Tauc's line is fitted where α is 30,000 to 200,000 per cm, and no gap is given where it ends well below the cells' lowest transitions. The index is at 633 nm, from ε∞ in a finite field, with that spectrum's dispersion.", "check_against_measurements": {"summary": "Against measurements on dense films and bulk glasses of oxides and oxynitrides, this method's mean error, and its root-mean-square error in a change, were: density 1% low and 5% (45 cases); Young's modulus 18% low and 21% (29 cases); index 1% high and 3% (34 cases); dielectric constant κ 3% low and 37% (76 cases); Tauc gap 13% low and 23% (31 cases, and 1 with no value). Over amorphous materials of all sorts, they were 1% high and 2% for 50 bond lengths, and 1% high and 13% for 53 coordination numbers. No formation energy or thermal conductivity was compared.", "properties": {"density": {"bar": "met", "least_change_taken_as_resolved": "12%"}, "Young's modulus": {"bar": "missed, with an error in a change of 21% (23% among films), against a bar of 11% and 64% for predicting no change", "least_change_taken_as_resolved": "26%"}, "refractive index": {"bar": "missed, with an error in a change of 4.1% among films, against a bar of 3.5% and 19% for predicting no change", "least_change_taken_as_resolved": "7%"}, "dielectric constant κ": {"bar": "missed, with an error in a change of 37% (45% among films), against a bar of 15% and 90% for predicting no change", "least_change_taken_as_resolved": "45%"}, "Tauc gap": {"bar": "missed, with an error in a change of 23%, against a bar of 9% and 39% for predicting no change", "least_change_taken_as_resolved": "26%"}, "mean bond length": {"bar": "missed, with an error in a change of 2.7% among films, against a bar of 2% and 22% for predicting no change", "least_change_taken_as_resolved": "4%"}, "mean coordination number": {"bar": "missed, with an error in a change of 13% (15% among films), against a bar of 10% and 69% for predicting no change", "least_change_taken_as_resolved": "17%"}}}, "atoms_in_the_cell": {"Al": 24, "O": 62, "Si": 8, "Zr": 5}, "density_g_per_cm3": 3.251, "youngs_modulus_gpa": 123.651, "mean_coordination": 4.514, "mean_bond_length_angstrom": 1.823, "formation_energy_ev_per_atom": -3.183, "bulk_modulus_gpa": 87.981, "shear_modulus_gpa": 48.845, "failures": [], "structure_from_the_learned_potential": {"cubic_cell_side_angstrom": 10.6, "positions_angstrom": {"Al": [[4.41, 1.09, 6.127], [3.469, 1.82, 3.442], [1.044, 6.163, 2.794], [9.316, 3.249, 6.287], [7.382, 1.109, 5.159], [7.627, 3.67, 0.622], [0.232, 5.195, 7.883], [6.486, 1.894, 7.916], [0.484, 9.091, 4.523], [3.046, 5.538, 8.169], [0.542, 3.349, 3.753], [8.225, 9.247, 10.44], [1.952, 3.005, 6.12], [3.275, 4.538, 3.218], [1.373, 6.904, 0.078], [5.133, 9.492, 10.462], [2.123, 4.111, 0.277], [7.369, 5.824, 5.573], [9.985, 6.092, 4.962], [8.323, 8.757, 5.558], [2.587, 8.645, 8.706], [6.318, 3.264, 3.041], [4.826, 4.048, 6.828], [0.546, 10.194, 9.768]], "O": [[5.483, 0.536, 0.281], [1.934, 9.126, 5.623], [4.511, 6.01, 2.339], [5.998, 0.185, 2.698], [0.126, 6.205, 6.513], [0.363, 7.403, 3.998], [6.961, 2.332, 1.64], [8.638, 7.667, 0.384], [1.509, 8.535, 10.081], [2.414, 5.669, 9.918], [10.493, 1.262, 8.794], [2.696, 7.248, 7.665], [2.593, 5.892, 4.153], [3.543, 3.124, 0.157], [0.596, 10.138, 3.201], [2.209, 7.183, 1.708], [6.158, 3.679, 10.17], [4.922, 1.887, 8.686], [8.2, 5.245, 10.367], [0.609, 0.366, 0.67], [6.924, 6.393, 7.173], [0.035, 6.217, 1.124], [9.868, 9.528, 5.774], [7.685, 9.061, 7.186], [7.998, 10.491, 1.011], [0.094, 2.086, 2.7], [1.834, 4.348, 7.498], [8.752, 1.582, 6.193], [7.76, 1.012, 8.604], [6.076, 5.403, 4.447], [4.55, 3.261, 3.073], [0.759, 3.476, 10.063], [6.116, 1.055, 6.421], [4.411, 4.385, 8.598], [2.511, 1.117, 2.249], [7.336, 9.959, 4.71], [10.416, 6.263, 9.307], [3.82, 2.767, 6.258], [4.229, 9.031, 9.045], [9.718, 3.706, 8.038], [5.514, 6.704, 9.223], [4.067, 5.581, 6.491], [6.51, 3.664, 7.327], [10.537, 5.0, 3.604], [3.678, 10.43, 7.017], [2.345, 3.157, 4.198], [6.879, 4.796, 2.148], [3.722, 8.217, 3.623], [4.506, 8.526, 1.189], [4.229, 0.601, 4.463], [7.096, 2.548, 4.332], [6.419, 7.621, 3.029], [6.663, 9.033, 9.646], [8.88, 2.763, 10.452], [8.67, 4.698, 5.577], [1.457, 9.925, 8.106], [0.271, 3.251, 5.523], [9.565, 9.531, 9.322], [2.008, 4.59, 1.976], [5.042, 8.26, 5.868], [8.415, 7.123, 4.967], [1.637, 1.236, 6.213]], "Si": [[2.122, 10.403, 6.671], [10.105, 2.718, 9.441], [6.092, 6.053, 2.942], [3.724, 7.526, 2.14], [9.412, 6.351, 0.014], [0.921, 0.76, 2.198], [4.677, 3.1, 9.684], [6.682, 0.723, 1.335]], "Zr": [[9.128, 0.044, 7.658], [5.909, 8.228, 7.868], [3.22, 7.264, 5.542], [6.675, 5.282, 8.854], [5.515, 9.329, 3.861]]}}, "structure_relaxed_by_dft": {"cubic_cell_side_angstrom": 10.582, "positions_angstrom": {"Al": [[4.395, 1.08, 6.147], [3.479, 1.82, 3.448], [1.033, 6.151, 2.778], [9.297, 3.237, 6.268], [7.364, 1.104, 5.144], [7.622, 3.657, 0.614], [0.238, 5.19, 7.864], [6.496, 1.888, 7.897], [0.477, 9.067, 4.501], [3.059, 5.532, 8.16], [0.552, 3.347, 3.74], [8.213, 9.232, 10.438], [1.947, 3.007, 6.113], [3.277, 4.535, 3.21], [1.365, 6.893, 0.068], [5.13, 9.496, 10.448], [2.124, 4.098, 0.281], [7.348, 5.808, 5.573], [9.957, 6.077, 4.949], [8.3, 8.737, 5.545], [2.587, 8.642, 8.684], [6.322, 3.278, 3.043], [4.824, 4.034, 6.813], [0.548, 10.176, 9.743]], "O": [[5.484, 0.563, 0.282], [1.923, 9.097, 5.599], [4.502, 6.005, 2.329], [5.966, 0.226, 2.714], [0.124, 6.201, 6.496], [0.348, 7.387, 3.974], [6.97, 2.341, 1.654], [8.614, 7.649, 0.398], [1.511, 8.526, 10.06], [2.418, 5.655, 9.904], [10.489, 1.251, 8.774], [2.701, 7.238, 7.655], [2.59, 5.88, 4.15], [3.53, 3.096, 0.155], [0.584, 10.127, 3.191], [2.2, 7.174, 1.699], [6.152, 3.645, 10.154], [4.92, 1.865, 8.648], [8.178, 5.228, 10.348], [0.631, 0.372, 0.657], [6.9, 6.385, 7.169], [0.033, 6.203, 1.125], [9.849, 9.507, 5.754], [7.664, 9.04, 7.173], [7.985, 10.467, 1.038], [0.107, 2.095, 2.673], [1.837, 4.346, 7.481], [8.735, 1.571, 6.187], [7.757, 0.997, 8.597], [6.062, 5.4, 4.432], [4.553, 3.259, 3.07], [0.766, 3.474, 10.038], [6.105, 1.048, 6.408], [4.411, 4.362, 8.588], [2.524, 1.105, 2.258], [7.319, 9.942, 4.702], [10.407, 6.251, 9.295], [3.809, 2.757, 6.252], [4.223, 9.039, 9.037], [9.715, 3.693, 8.013], [5.468, 6.695, 9.21], [4.08, 5.575, 6.49], [6.506, 3.653, 7.315], [10.511, 4.988, 3.592], [3.652, 10.392, 7.014], [2.351, 3.156, 4.19], [6.877, 4.804, 2.137], [3.707, 8.202, 3.621], [4.505, 8.526, 1.188], [4.208, 0.595, 4.481], [7.09, 2.558, 4.339], [6.401, 7.63, 3.021], [6.653, 9.023, 9.637], [8.87, 2.747, 10.425], [8.655, 4.692, 5.57], [1.427, 9.891, 8.074], [0.271, 3.245, 5.507], [9.549, 9.503, 9.317], [2.006, 4.584, 1.974], [5.034, 8.252, 5.858], [8.389, 7.106, 4.958], [1.626, 1.236, 6.196]], "Si": [[2.097, 10.377, 6.643], [10.096, 2.711, 9.414], [6.088, 6.058, 2.926], [3.715, 7.521, 2.131], [9.389, 6.335, 0.017], [0.932, 0.761, 2.188], [4.674, 3.064, 9.67], [6.675, 0.736, 1.353]], "Zr": [[9.124, 0.026, 7.641], [5.89, 8.222, 7.857], [3.215, 7.249, 5.533], [6.633, 5.267, 8.848], [5.488, 9.33, 3.869]]}}, "run_times": ["melt and quench on the learned potential PET-MAD-S 1.6 (with VASP's single points, to correct its pressure), 6 runs (96 to 99 atoms): 5,850 to 7,391 s each on 4 vCPUs (AMD EPYC).", "r²SCAN+rVV10 relaxation in VASP, 6 runs (96 to 99 atoms): 222 to 340 s each on 16 vCPUs (AMD EPYC, Intel Xeon).", "r²SCAN response to a field in VASP, 4 runs (96 to 99 atoms): 483 to 1,253 s each on 16 vCPUs (AMD EPYC, Intel Xeon).", "r²SCAN+rVV10 force constants in VASP, 4 runs (96 to 99 atoms): 484 to 633 s each on 16 vCPUs (AMD EPYC, Intel Xeon).", "r²SCAN+rVV10 elastic constants in VASP, 6 runs (96 to 99 atoms): 446 to 1,005 s each on 16 vCPUs (AMD EPYC, Intel Xeon).", "HSE06 levels in VASP, 4 runs (96 to 99 atoms): 153 to 202 s each on 16 vCPUs (AMD EPYC).", "r²SCAN optical spectrum in VASP, 4 runs (96 to 99 atoms): 430 to 691 s each on 16 vCPUs (AMD EPYC, Intel Xeon)."]}